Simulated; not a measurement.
{"material": "Cr₃Ge on AlGaAs₂(001)", "family": "metallic compounds on III–V and II–VI semiconductors", "design": {"semiconductor": "AlGaAs2", "face": "(001)", "contact": "Cr3Ge"}, "name": "Cr₃Ge on AlGaAs₂(001)", "semiconductor": "AlGaAs2", "semiconductor_face": "(001)", "contact": "Cr3Ge", "contact_structure": "A15", "contact_space_group": "Pm-3n", "spin": "none, so any magnetic order is left out", "terminating_element": null, "segregated_element": null, "method": "Periodic cells of alternating semiconductor and contact, each with two interfaces and its own orientation of the contact, which takes the strain. The learned potential PET-MAD chose each cell's endings and arrangement. Our DFT code then relaxed all but the semiconductor's middle in r²SCAN (with that build's own PAW datasets, at 480 eV). That build's own runs of the bulk crystals set its energies and levels against tables of the crystals' lattices, energies of formation and HSE06 band edges. Those tables and the comparison with measurements were made beforehand, with older builds of our DFT code. A barrier joins r²SCAN's Fermi level to the bulk's HSE06 band edges through the electrostatic potential in that middle, with spin–orbit coupling in the valence edge. It and the interface energy are means of the cell's two interfaces. The interface energy is against the bulk semiconductor and the strained contact, whose strain energy is the learned potential's, at the chemical potentials given, which are in the middle of any range that is left free, and against the pure element for any added atoms. That with no reservoir has each cell at the potentials that favour it least, of those that the two crystals allow with the difference between the two mixed elements held as given. A relaxation has settled once its forces are under 0.12 eV/Å and the next step promises under 0.03 eV, or once they are under 0.35 eV/Å and two steps have gained under 0.03 eV.", "check_against_measurements": {"summary": "This method failed its comparison with measurements on such contacts. Against 47 published barriers of cleanly laid contacts on III–V crystals, nearly all pure metals and two on an antimony-covered face, it was 0.30 eV off (root mean square), and 0.19 eV too low on average. The difference between two contacts on one crystal was 0.22 eV off, which is worse than the 0.17 eV of predicting none, though the difference between two semiconductors under one metal did beat that. These compounds, the ordered alloys and interface energies are unchecked. So these values are this method's, and aren't known to be a real contact's.", "properties": {}}, "notes": ["with one cell, the barrier is that of the arrangement found, and another search could give a different one", "arsenic's chemical potential is against its layers as r²SCAN relaxed them, which lie much further apart than in grey arsenic", "every interface is clean and at 0 K; the search lets the outer 3 to 4 Å of each crystal mix, which for a reactive metal can take up most or all of the contact, as that may be only 11 Å thick", "the search is short and can miss the lowest arrangement, and the barriers have no image lowering or band bending", "the k-mesh is shifted to leave out the zone's centre, so states at a band's very edge aren't sampled; a negative barrier means that the Fermi level lies in the band, and its size is rough", "VASP supplied the band edges' small steps from the k-mesh to the true extrema, and the spin–orbit shift", "the two mixed elements' chemical potentials differ as the energies of formation of AlAs and GaAs do, or as nearly as the contact allows", "AlGaAs₂ is an ordered crystal, which stands for the alloy with equal parts", "a parent compound's calculated gap is 0.2 to 0.4 eV too narrow, so this crystal's is probably narrower than the real alloy's"], "caution": "Some of these results are doubtful; see the notes after them.", "electron_barrier_eV": 1.07, "hole_barrier_eV": 0.67, "hse06_band_gap_eV": 1.74, "interface_energy_J_per_m2": 1.89, "interface_energy_with_no_reservoir_J_per_m2": 2.12, "values_are": "means over the cells", "cells_without_a_result": 0, "barrier_standard_error_eV": 0.14, "barrier_standard_error_is": "from the 0.14 eV by which such a contact's cells usually scatter", "chemical_potentials_against_the_elements_eV": {"Al": -0.79, "Ga": -0.45, "As": -0.45, "Cr": -0.07, "Ge": -0.22}, "cells": [{"contact_face": "(100)", "contact_strains_percent": [-1.3, -1.3], "area_angstrom2": 80.6, "formula": "Al20As45Cr76Ga21Ge23", "electron_barrier_eV": 1.07, "hole_barrier_eV": 0.67, "interface_energy_J_per_m2": 1.89, "rough_electron_barriers_at_the_semiconductors_upper_and_lower_faces_from_the_field_in_its_middle_eV": [1.18, 0.95], "k_mesh": [4, 4, 1], "largest_force_eV_per_angstrom": 0.07, "relaxation_settled": true, "thickest_mixed_layer_angstrom": 1.1, "contact_atoms": 99, "contact_atoms_over_3.6_angstrom_from_the_semiconductors": 65, "structure_from_the_learned_potential": {"lattice_angstrom": [[4.015, 8.029, 0.0], [-8.029, 4.015, 0.0], [-0.336, -0.475, 38.801]], "species": ["Cr", "Cr", "Cr", "Cr", "Cr", "Cr", "Cr", "Cr", "Cr", "Cr", "Ge", "Cr", "Cr", "Ge", "Ge", "Ge", "Cr", "Cr", "Cr", "Cr", "As", "As", "As", "As", "As", "Al", "Al", "Al", "Al", "Al", "As", "As", "As", "As", "As", "Ga", "Ga", "Ga", "Ga", "Ga", "As", "As", "As", "As", "As", "Al", "Al", "Al", "Al", "Al", "As", "As", "As", "As", "As", "Ga", "Ga", "Ga", "Ga", "Ga", "As", "As", "As", "As", "As", "Al", "Al", "Al", "Al", "Al", "As", "As", "As", "As", "As", "Ga", "Ga", "Ga", "Ga", "Ga", "As", "As", "As", "As", "As", "Al", "Al", "Al", "Al", "Al", "As", "As", "As", "As", "As", "Ga", "Ga", "Ga", "Ga", "Ga", "Ga", "As", "As", "As", "As", "Cr", "Cr", "Cr", "Cr", "Ge", "Ge", "As", "Ge", "Cr", "Cr", "Cr", "Cr", "Cr", "Cr", "Cr", "Cr", "Cr", "Cr", "Cr", "Cr", "Ge", "Ge", "Ge", "Ge", "Cr", "Cr", "Cr", "Cr", "Cr", "Cr", "Cr", "Cr", "Cr", "Cr", "Cr", "Cr", "Cr", "Cr", "Cr", "Cr", "Ge", "Ge", "Ge", "Ge", "Cr", "Cr", "Cr", "Cr", "Cr", "Cr", "Cr", "Cr", "Ge", "Ge", "Ge", "Ge", "Cr", "Cr", "Cr", "Cr", "Cr", "Cr", "Cr", "Cr", "Cr", "Cr", "Cr", "Cr", "Cr", "Cr", "Cr", "Cr", "Ge", "Ge", "Ge", "Ge", "Cr", "Cr", "Cr", "Cr"], "cartesian_positions_angstrom": [[-3.066, 7.425, -14.777], [-1.091, 1.453, -14.755], [0.895, 5.459, -14.724], [-5.128, 3.452, -14.717], [-3.039, 4.916, -13.85], [-1.152, 3.972, -13.809], [-1.044, 8.902, -13.742], [-3.156, 10.039, -13.737], [0.831, 7.965, -13.714], [3.0, 6.972, -13.711], [-5.045, 8.519, -13.714], [-5.104, 5.99, -13.587], [0.964, 2.977, -13.535], [-3.132, 2.435, -13.537], [-7.108, 4.501, -13.441], [-1.108, 6.435, -13.436], [-1.141, 1.495, -12.551], [0.964, 5.382, -12.492], [-5.165, 3.386, -12.486], [-3.18, 7.333, -12.402], [-2.12, 9.304, -11.618], [-3.668, 5.016, -11.586], [1.914, 7.568, -11.551], [-0.582, 3.642, -11.529], [-5.542, 7.477, -11.355], [-2.22, 6.444, -10.062], [-1.847, 1.874, -10.054], [1.973, 5.719, -9.929], [-5.941, 5.488, -9.797], [-1.967, 10.823, -9.719], [-0.11, 6.015, -8.65], [-3.902, 2.054, -8.608], [-4.031, 10.048, -8.537], [0.024, 1.925, -8.489], [-3.989, 6.051, -8.39], [0.006, 8.03, -7.181], [-0.043, 4.01, -7.155], [-3.922, 4.005, -7.064], [3.965, 8.001, -7.038], [-4.021, 8.067, -7.041], [-6.002, 3.995, -5.686], [1.966, 4.036, -5.687], [1.96, 8.025, -5.66], [-1.964, 4.008, -5.634], [-1.979, 8.041, -5.686], [-2.007, 10.037, -4.256], [-6.022, 6.022, -4.256], [2.007, 6.022, -4.256], [-2.007, 2.007, -4.256], [-2.007, 6.022, -4.256], [0.0, 10.037, -2.844], [-4.015, 6.022, -2.844], [-4.015, 10.037, -2.844], [0.0, 2.007, -2.844], [0.0, 6.022, -2.844], [-4.015, 4.015, -1.422], [-4.015, 8.029, -1.422], [0.0, 0.0, -1.422], [-0.0, 4.015, -1.422], [-0.0, 8.029, -1.422], [-6.022, 4.015, -0.0], [2.007, 4.015, -0.0], [2.007, 8.029, -0.0], [-2.007, 4.015, -0.0], [-2.007, 8.029, -0.0], [-2.007, 10.037, 1.411], [-6.022, 6.022, 1.411], [2.007, 6.022, 1.411], [-2.007, 2.007, 1.411], [-2.007, 6.022, 1.411], [0.0, 10.037, 2.822], [-4.015, 6.022, 2.822], [-4.015, 10.037, 2.822], [0.0, 2.007, 2.822], [0.0, 6.022, 2.822], [-4.015, 4.015, 4.245], [-4.015, 8.029, 4.245], [0.0, 0.0, 4.245], [-0.0, 4.015, 4.245], [-0.0, 8.029, 4.245], [-6.036, 4.043, 5.69], [2.014, 3.949, 5.656], [2.031, 8.043, 5.698], [-2.0, 4.055, 5.623], [-2.032, 7.987, 5.691], [2.051, 5.949, 7.023], [-2.05, 10.03, 7.033], [-1.977, 2.108, 7.05], [-2.027, 5.971, 7.137], [-6.022, 6.023, 7.188], [-4.034, 2.069, 8.336], [0.068, 5.968, 8.421], [-4.02, 10.015, 8.526], [-0.05, 2.102, 8.61], [-4.006, 5.916, 8.646], [0.561, 8.07, 9.613], [3.123, 8.046, 9.682], [-3.655, 8.009, 9.942], [-4.534, 3.804, 10.07], [0.135, 4.155, 10.096], [-1.306, 8.364, 11.304], [-5.512, 7.985, 11.62], [-1.582, 5.674, 11.636], [-7.401, 3.94, 11.651], [-3.158, 2.199, 11.673], [-5.358, 2.994, 12.439], [-3.424, 7.032, 12.554], [0.549, 4.949, 12.549], [-1.394, 0.915, 12.677], [-4.433, 4.972, 13.528], [-0.427, 2.984, 13.572], [1.542, 6.958, 13.558], [-2.441, 9.052, 13.617], [-0.925, 7.03, 13.712], [0.053, 8.961, 13.728], [-4.932, 9.06, 13.774], [-6.913, 5.046, 13.783], [-5.967, 6.914, 13.78], [-3.985, 10.944, 13.798], [-1.968, 4.93, 13.872], [-2.906, 3.035, 13.898], [-3.435, 6.99, 14.78], [-1.424, 0.967, 14.808], [-5.424, 2.995, 14.82], [0.56, 4.962, 14.832], [-5.446, 7.994, 16.001], [-1.421, 6.006, 16.021], [-7.447, 3.978, 16.008], [-3.445, 1.944, 16.031], [0.608, 7.473, 15.954], [-3.416, 9.483, 16.003], [-1.401, 3.458, 16.025], [-5.408, 5.472, 15.994], [2.558, 6.502, 15.978], [-1.465, 8.508, 15.972], [0.548, 2.481, 16.0], [-3.469, 4.497, 16.018], [0.576, 4.971, 17.154], [-3.441, 6.988, 17.155], [-1.423, 0.964, 17.181], [-5.445, 2.974, 17.139], [-4.942, 8.992, 18.283], [-0.929, 6.985, 18.285], [-6.953, 4.971, 18.289], [-2.934, 2.972, 18.29], [1.574, 6.983, 18.274], [-2.425, 8.997, 18.287], [-0.418, 2.974, 18.308], [-4.446, 4.978, 18.304], [-3.938, 11.006, 18.288], [0.077, 8.992, 18.288], [-5.942, 6.992, 18.283], [-1.931, 4.979, 18.287], [0.582, 4.981, 19.436], [-3.437, 6.988, 19.416], [-1.429, 0.956, 19.427], [-5.45, 2.97, 19.441], [-5.443, 7.982, 20.565], [-1.431, 5.986, 20.556], [-7.448, 3.983, 20.587], [-3.443, 1.962, 20.558], [0.586, 7.482, 20.574], [-3.436, 9.496, 20.572], [-1.428, 3.469, 20.582], [-5.443, 5.48, 20.576], [2.579, 6.489, 20.572], [-1.439, 8.491, 20.574], [0.573, 2.471, 20.582], [-3.44, 4.476, 20.576], [0.581, 4.979, 21.71], [-3.435, 6.982, 21.722], [-1.431, 0.966, 21.711], [-5.448, 2.967, 21.709], [-4.943, 8.999, 22.814], [-0.946, 6.941, 22.868], [-6.966, 4.956, 22.914], [-2.95, 2.938, 22.834], [1.579, 6.988, 22.864], [-2.432, 8.994, 22.852], [-0.395, 2.966, 22.862], [-4.473, 4.983, 22.843], [-3.923, 11.033, 22.887], [0.086, 9.018, 22.86], [-5.935, 7.001, 22.865], [-1.914, 5.009, 22.845]]}, "structure_relaxed_in_r2scan": {"lattice_angstrom": [[4.015, 8.029, 0.0], [-8.029, 4.015, 0.0], [-0.339, -0.481, 38.776]], "species": ["Cr", "Cr", "Cr", "Cr", "Cr", "Cr", "Cr", "Cr", "Cr", "Cr", "Ge", "Cr", "Cr", "Ge", "Ge", "Ge", "Cr", "Cr", "Cr", "Cr", "As", "As", "As", "As", "As", "Al", "Al", "Al", "Al", "Al", "As", "As", "As", "As", "As", "Ga", "Ga", "Ga", "Ga", "Ga", "As", "As", "As", "As", "As", "Al", "Al", "Al", "Al", "Al", "As", "As", "As", "As", "As", "Ga", "Ga", "Ga", "Ga", "Ga", "As", "As", "As", "As", "As", "Al", "Al", "Al", "Al", "Al", "As", "As", "As", "As", "As", "Ga", "Ga", "Ga", "Ga", "Ga", "As", "As", "As", "As", "As", "Al", "Al", "Al", "Al", "Al", "As", "As", "As", "As", "As", "Ga", "Ga", "Ga", "Ga", "Ga", "Ga", "As", "As", "As", "As", "Cr", "Cr", "Cr", "Cr", "Ge", "Ge", "As", "Ge", "Cr", "Cr", "Cr", "Cr", "Cr", "Cr", "Cr", "Cr", "Cr", "Cr", "Cr", "Cr", "Ge", "Ge", "Ge", "Ge", "Cr", "Cr", "Cr", "Cr", "Cr", "Cr", "Cr", "Cr", "Cr", "Cr", "Cr", "Cr", "Cr", "Cr", "Cr", "Cr", "Ge", "Ge", "Ge", "Ge", "Cr", "Cr", "Cr", "Cr", "Cr", "Cr", "Cr", "Cr", "Ge", "Ge", "Ge", "Ge", "Cr", "Cr", "Cr", "Cr", "Cr", "Cr", "Cr", "Cr", "Cr", "Cr", "Cr", "Cr", "Cr", "Cr", "Cr", "Cr", "Ge", "Ge", "Ge", "Ge", "Cr", "Cr", "Cr", "Cr"], "cartesian_positions_angstrom": [[-3.061, 7.445, -14.745], [-1.088, 1.462, -14.74], [0.895, 5.479, -14.727], [-5.128, 3.458, -14.712], [-3.028, 4.917, -13.83], [-1.148, 3.984, -13.783], [-1.013, 8.904, -13.728], [-3.187, 10.042, -13.716], [0.817, 7.99, -13.701], [3.023, 6.958, -13.682], [-5.062, 8.513, -13.708], [-5.103, 5.988, -13.56], [0.963, 2.981, -13.516], [-3.121, 2.447, -13.513], [-7.101, 4.509, -13.451], [-1.098, 6.441, -13.434], [-1.103, 1.51, -12.518], [0.992, 5.394, -12.462], [-5.172, 3.402, -12.446], [-3.2, 7.333, -12.408], [-2.101, 9.287, -11.618], [-3.568, 4.957, -11.566], [1.896, 7.588, -11.55], [-0.654, 3.702, -11.496], [-5.575, 7.426, -11.371], [-2.162, 6.381, -10.074], [-1.887, 1.898, -10.05], [1.978, 5.74, -9.938], [-5.956, 5.475, -9.826], [-1.976, 10.796, -9.727], [-0.095, 6.016, -8.63], [-3.915, 2.054, -8.584], [-4.034, 10.036, -8.533], [0.013, 1.924, -8.495], [-3.981, 6.033, -8.417], [-0.002, 8.03, -7.164], [-0.034, 4.007, -7.146], [-3.918, 4.004, -7.054], [3.952, 8.002, -7.038], [-4.026, 8.044, -7.053], [-6.007, 3.996, -5.693], [1.971, 4.033, -5.687], [1.953, 8.026, -5.657], [-1.958, 4.008, -5.632], [-1.989, 8.037, -5.687], [-2.007, 10.037, -4.256], [-6.022, 6.022, -4.256], [2.007, 6.022, -4.256], [-2.007, 2.007, -4.256], [-2.007, 6.022, -4.256], [0.0, 10.037, -2.844], [-4.015, 6.022, -2.844], [-4.015, 10.037, -2.844], [0.0, 2.007, -2.844], [0.0, 6.022, -2.844], [-4.015, 4.015, -1.422], [-4.015, 8.029, -1.422], [0.0, 0.0, -1.422], [0.0, 4.015, -1.422], [0.0, 8.029, -1.422], [-6.022, 4.015, 0.0], [2.007, 4.015, 0.0], [2.007, 8.029, 0.0], [-2.007, 4.015, 0.0], [-2.007, 8.029, 0.0], [-2.007, 10.037, 1.411], [-6.022, 6.022, 1.411], [2.007, 6.022, 1.411], [-2.007, 2.007, 1.411], [-2.007, 6.022, 1.411], [0.0, 10.037, 2.822], [-4.015, 6.022, 2.822], [-4.015, 10.037, 2.822], [0.0, 2.007, 2.822], [0.0, 6.022, 2.822], [-4.015, 4.015, 4.245], [-4.015, 8.029, 4.245], [0.0, 0.0, 4.245], [0.0, 4.015, 4.245], [0.0, 8.029, 4.245], [-6.033, 4.045, 5.685], [2.018, 3.94, 5.647], [2.03, 8.043, 5.697], [-2.003, 4.054, 5.616], [-2.03, 7.999, 5.685], [2.066, 5.939, 7.013], [-2.044, 10.039, 7.045], [-1.969, 2.111, 7.052], [-2.037, 5.975, 7.121], [-6.015, 6.021, 7.189], [-4.021, 2.072, 8.351], [0.069, 5.946, 8.381], [-4.021, 10.026, 8.538], [-0.04, 2.104, 8.61], [-3.998, 5.938, 8.661], [0.528, 8.031, 9.606], [3.107, 8.059, 9.713], [-3.61, 8.038, 9.978], [-4.518, 3.834, 10.075], [0.156, 4.147, 10.078], [-1.23, 8.249, 11.344], [-5.527, 7.977, 11.617], [-1.592, 5.658, 11.622], [-7.382, 3.931, 11.658], [-3.162, 2.22, 11.692], [-5.359, 2.995, 12.461], [-3.44, 7.052, 12.546], [0.546, 4.973, 12.547], [-1.386, 0.911, 12.634], [-4.426, 4.989, 13.532], [-0.431, 2.982, 13.574], [1.536, 6.978, 13.539], [-2.441, 9.04, 13.619], [-0.919, 7.041, 13.705], [0.041, 8.952, 13.701], [-4.923, 9.091, 13.754], [-6.898, 5.074, 13.771], [-5.986, 6.9, 13.768], [-3.993, 10.916, 13.786], [-1.974, 4.918, 13.858], [-2.89, 3.064, 13.888], [-3.444, 6.995, 14.786], [-1.433, 0.96, 14.795], [-5.433, 3.0, 14.781], [0.562, 4.974, 14.805], [-5.452, 8.0, 15.975], [-1.428, 5.995, 15.998], [-7.447, 3.984, 15.979], [-3.451, 1.965, 16.001], [0.593, 7.484, 15.952], [-3.419, 9.491, 16.003], [-1.396, 3.456, 16.015], [-5.409, 5.474, 15.989], [2.552, 6.508, 15.976], [-1.459, 8.508, 15.977], [0.543, 2.49, 15.996], [-3.48, 4.506, 16.004], [0.577, 4.984, 17.145], [-3.441, 7.0, 17.137], [-1.43, 0.966, 17.159], [-5.452, 2.977, 17.13], [-4.945, 9.002, 18.272], [-0.929, 6.994, 18.274], [-6.954, 4.984, 18.275], [-2.935, 2.976, 18.276], [1.573, 6.991, 18.276], [-2.432, 9.002, 18.289], [-0.424, 2.981, 18.296], [-4.446, 4.982, 18.291], [-3.942, 11.01, 18.271], [0.072, 8.999, 18.276], [-5.947, 6.991, 18.274], [-1.935, 4.988, 18.276], [0.579, 4.987, 19.425], [-3.443, 6.992, 19.414], [-1.425, 0.965, 19.418], [-5.452, 2.98, 19.429], [-5.446, 7.993, 20.552], [-1.431, 5.99, 20.55], [-7.452, 3.983, 20.576], [-3.44, 1.968, 20.55], [0.582, 7.489, 20.576], [-3.436, 9.503, 20.57], [-1.429, 3.477, 20.575], [-5.449, 5.488, 20.568], [2.58, 6.497, 20.568], [-1.434, 8.499, 20.571], [0.576, 2.471, 20.572], [-3.439, 4.48, 20.573], [0.586, 4.984, 21.718], [-3.44, 6.994, 21.715], [-1.429, 0.969, 21.71], [-5.448, 2.977, 21.712], [-4.938, 9.009, 22.8], [-0.948, 6.947, 22.853], [-6.961, 4.977, 22.914], [-2.956, 2.938, 22.834], [1.58, 6.997, 22.874], [-2.43, 8.998, 22.859], [-0.412, 2.974, 22.865], [-4.462, 4.989, 22.848], [-3.927, 11.032, 22.871], [0.088, 9.03, 22.849], [-5.945, 6.994, 22.854], [-1.912, 5.022, 22.838]]}}], "notes_on_the_results": {"notes": ["in cell 1 the two interfaces together are rich in the semiconductor's anions, as the search could choose among a face's endings and add atoms; a real contact with fewer to draw on could have another barrier", "the search could add or remove atoms at the chemical potentials given, as if from a reservoir, and the interface energy includes what that gained; had the two crystals been their only source, with pure elements left over or the alloy's proportions shifted, the same cells would give 2.12 J/m², or less if those elements reacted in turn", "along (001) this ordered alloy is a stack of pure planes, and the search tried only three of each face's four endings, so which parent compound's layer meets the contact, and a surplus of up to a plane, may come from that limit or from only a slight preference"]}, "run_times": ["structure search with the learned potential PET-MAD (185 atoms): 738 s on 16 vCPUs (Intel Xeon).", "r²SCAN relaxation of a contact's cell in our DFT code (185 atoms): 188 s on 32 vCPUs (AMD EPYC).", "r²SCAN single point of a contact's cell in our DFT code (185 atoms): 184 s on 32 vCPUs (AMD EPYC).", "r²SCAN single point of the bulk semiconductor in our DFT code (4 atoms): 3 s on 16 vCPUs (AMD EPYC).", "r²SCAN single points of the bulk references in our DFT code, 5 runs (1 to 8 atoms): 5 to 17 s each on 8 vCPUs (AMD EPYC, Intel Xeon).", "r²SCAN single points of the bulk references in our DFT code, 2 runs (1 to 2 atoms): 3 to 5 s each on 16 vCPUs (AMD EPYC)."]}